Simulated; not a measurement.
{"formula": "Sr3Lu4O9", "space_group": "R32", "property": "elastic stiffness", "method": {"name": "r²SCAN, from the stresses under strains of about 1% with the atoms relaxed, at 0 K", "program": "dft", "known_error": "In our tests of r²SCAN on semiconductors and insulators without moments, the bulk modulus was typically 6% from the measured one (167 crystals), and the shear modulus 4%, mostly too high (57)."}, "notes": ["The constants are the independent ones, in Voigt's notation, with x along a and y in the plane of a and b.", "The first three moduli are a polycrystal's, as Hill's means of Reuss's and Voigt's bounds, and they give the sound speeds and the Debye temperature. The hydrostatic bulk modulus is a single crystal's, in the limit of zero pressure. The minimum conductivity is Cahill's estimate of what vibrations alone would carry in the same solid fully disordered, at high temperature, and isn't the crystal's.", "An elastically stable crystal can still have unstable vibrations.", "The remaining notes are on the crystal's structure and ground state.", "The gap in r²SCAN is typically 20 to 30% too narrow, by our tests."], "caution": "The crystal's structure or ground state is in some doubt; see the notes after the results.", "structure": {"cell": {"a": 5.865, "c": 24.673}, "sites": [["Sr", "3a", 0, 0, 0], ["Sr", "6c", 0, 0, 0.4133], ["Lu", "6c", 0, 0, 0.1558], ["Lu", "6c", 0, 0, 0.2816], ["O", "9d", 0.5832, 0, 0], ["O", "18f", 0.0135, 0.4187, 0.4435]], "relaxed_in": "r²SCAN", "starting_structure": "a calculated one from the Open Quantum Materials Database"}, "values": {"bulk_modulus_GPa": 126, "shear_modulus_GPa": 57.5, "young_modulus_GPa": 150, "poisson_ratio": 0.3, "elastically_stable": true, "elastic_constants_GPa": {"C11": 220, "C12": 101, "C13": 61.7, "C33": 243, "C44": 43.4, "C14": -3.3}, "density_g_per_cm3": 7.5, "hydrostatic_bulk_modulus_GPa": 126, "bulk_modulus_bounds_GPa": [126, 126], "shear_modulus_bounds_GPa": [55.1, 59.8], "universal_anisotropy_index": 0.43, "bulk_over_shear_modulus": 2.19, "young_moduli_along_x_y_z_GPa": [168, 168, 220], "linear_compressibilities_along_x_y_z_per_TPa": [2.57, 2.57, 2.81], "longitudinal_sound_speed_km_per_s": 5.2, "transverse_sound_speed_km_per_s": 2.77, "mean_sound_speed_km_per_s": 3.09, "debye_temperature_K": 371, "minimum_lattice_thermal_conductivity_W_per_m_K": 0.97}, "ground_state": {"method": "r²SCAN", "program": "dft", "energy_above_hull_meV_per_atom": 68, "magnetic_order": "none"}, "notes_on_the_results": {"notes": ["The remaining notes are on the crystal's structure and ground state.", "Another structure of this formula, one built by analogy with a form of Ba₃Lu₄O₉, in space group R3, lies 15 meV per atom below the crystal."]}, "run_times": {"this_property": ["r²SCAN relaxation in a fixed cell for the elastic constants, 4 runs (16 atoms, 108 k-points): from 22 s (4 steps) to 34 s (5 steps) on 16 vCPUs (AMD EPYC), summing to 1.9 min.", "r²SCAN relaxation in a fixed cell for the elastic constants (16 atoms, 108 k-points, 2 steps): 16 s on 4 vCPUs (AMD EPYC 9R45).", "Together these used 32 vCPU-minutes."]}}